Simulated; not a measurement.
{"formula": "LaY7O12", "space_group": "C2/c", "property": "surface energy and band edges", "of": {"face": "(0 0 1)", "terminations": ["Y4O6, with O at 1.58 Å beneath it as cut", "O, with YO at 0.11 Å, O at 0.21 Å and LaY at 0.32 Å beneath it as cut"]}, "method": {"name": "r²SCAN on a slab, with HSE06 for the band edges that are marked so", "program": "dft", "known_error": "In our tests on ten faces, ionisation energies were on average 0.4 eV off in HSE06 and 0.8 in r²SCAN, and up to 1.1 and 1.7 too low (MgO), and seven faces' affinities 0.3 and 0.4 eV off on average, and up to 0.9 and 1.2; the surface energy is untested."}, "notes": ["The band edges are the crystal's own, and leave out the face's states in the gap, which either side may hold.", "The cut breaks 12.4 Y–O (2.24 to 2.38 Å) and 2.5 La–O (2.40 to 2.43 Å) bonds per nm², for the two new faces together.", "The slab's two sides differ, so its energy and stress are their means, and any pair of numbers is in the order of the terminations.", "The slab is bare and stoichiometric. A learned potential (PET-OMat) chose its cut and starting positions, from which r²SCAN relaxed it, with its middle held. A reconstruction may have been missed.", "The remaining notes are on the crystal's structure and ground state.", "The gap in r²SCAN is typically 20 to 30% too narrow, by our tests."], "caution": "Some of these results are doubtful; see the notes after them.", "values": {"mean_surface_energy_J_per_m2": 1.25, "ionisation_energy_eV": [5.12, 4.91], "electron_affinity_eV": [0.51, 0.3], "ionisation_energy_hse06_eV": [5.8, 5.56], "electron_affinity_hse06_eV": [0.23, -0.01], "filled_surface_states_above_valence_top_eV": 0.28, "empty_surface_states_below_conduction_bottom_eV": 0.78, "mean_tensile_surface_stress_averaged_over_directions_N_per_m": 0.3, "outer_atoms_move_out_from_slab_middle_A": [{"Y": -0.17, "O": {"least": -0.27, "greatest": 0.11}}, {"O": -0.11}]}, "structure": {"cell": {"a": 15.083, "b": 10.706, "c": 10.697, "beta": 134.75}, "sites": [["La", "4a", 0, 0, 0], ["Y", "4b", 0, 0.5, 0], ["Y", "4e", 0, 0.2235, 0.25], ["Y", "4e", 0, 0.7151, 0.25], ["Y", "8f", 0.2194, 0.2513, 0.721], ["Y", "8f", 0.2463, 0.4982, 0.5269], ["O", "8f", 0.0967, 0.3718, 0.4577], ["O", "8f", 0.1067, 0.1333, 0.7555], ["O", "8f", 0.1278, 0.3584, 0.0296], ["O", "8f", 0.1333, 0.1453, 0.2381], ["O", "8f", 0.1407, 0.404, 0.7699], ["O", "8f", 0.1463, 0.107, 0.5146]], "relaxed_in": "r²SCAN", "starting_structure": "an ordered model of a disordered alloy, made by putting other elements into a structure from the Materials Project or the Crystallography Open Database and relaxing it with the learned potential PET-OMat", "slab": {"atoms": 120, "thickness_A": 22.8, "surface_cell": {"a": 9.25, "b": 9.25, "gamma": 109.3}}}, "ground_state": {"method": "r²SCAN", "program": "dft", "energy_above_hull_meV_per_atom": 13, "magnetic_order": "none"}, "notes_on_the_results": {"notes": ["The lowest of the face's empty states lies only 1.07 eV under the lower of the two vacuum levels. If it's on that side, it may reach well outside the face."]}, "run_times": {"this_property": ["The learned potential PET-OMat, first guess at the structure, which DFT may not use (40 atoms): 14 s on 4 vCPUs (AMD EPYC).", "The learned potential PET-OMat, screening and relaxations of candidate slabs, 4 runs: from 80 s (at most 128 atoms, 1 face) to 6.1 min (at most 128 atoms, 12 faces) on 16 vCPUs (AMD EPYC), summing to 13 min.", "r²SCAN relaxation in a fixed cell, 6 runs (4 k-points, cell with vacuum): from 41 s (80 atoms, 4 steps) to 5.0 min (240 atoms, 4 steps) on 16 vCPUs (AMD EPYC), summing to 11 min.", "r²SCAN single point, 14 runs: from 10 s (40 atoms, 32 k-points) to 4.2 min (240 atoms, 4 k-points, cell with vacuum) on 16 vCPUs (AMD EPYC), summing to 18 min.", "r²SCAN single point with band energies, 3 runs (bands at 14 k-points, cell with vacuum): from 3.5 min (120 atoms, 9 k-points) to 8.2 min (240 atoms, 4 k-points) on 16 vCPUs (AMD EPYC), summing to 15 min.", "r²SCAN single point with band energies, 2 runs (40 atoms, bands at 1 k-point): 22 s (2×2×2 k-mesh) and 23 s (16 k-points) on 4 vCPUs (AMD EPYC).", "HSE06 single point with band energies (40 atoms, 2×2×2 k-mesh, bands at 3 k-points): 37 s on 16 vCPUs (AMD EPYC).", "HSE06 single point, 3 runs (cell with vacuum): from 33 min to 36 min (both of those: 80 atoms, 4 k-points) on 32 vCPUs, summing to 1.7 h.", "Together these used 70 vCPU-hours.", "These runs were for 3 cuts of its faces together."]}}